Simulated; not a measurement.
{"formula": "BaPr2Sc2O7", "space_group": "P4_2/mnm", "property": "elastic stiffness", "method": {"name": "r²SCAN, from the stresses under strains of about 1% with the atoms relaxed, at 0 K", "program": "our DFT code", "known_error": "In our tests of r²SCAN on semiconductors and insulators without moments, the bulk modulus was typically 6% from the measured one (167 crystals), and the shear modulus 4%, mostly too high (57)."}, "notes": ["The constants are the independent ones, in Voigt's notation, with x along a and y in the plane of a and b.", "The first three moduli are a polycrystal's, as Hill's means of Reuss's and Voigt's bounds, and they give the sound speeds and the Debye temperature. The hydrostatic bulk modulus is a single crystal's, in the limit of zero pressure. The minimum conductivity is Cahill's estimate of what vibrations alone would carry in the same solid fully disordered, at high temperature, and isn't the crystal's.", "An elastically stable crystal can still have unstable vibrations.", "With 4f held in the core, any softening from those electrons' order or their response to a strain is left out. In our tests on 19 such crystals of trivalent lanthanides, eight of them elements, the bulk modulus was typically 4% from the measured one.", "The remaining notes are on the crystal's structure and ground state.", "Pr is calculated as trivalent, with its 4f electrons held in the core, so their moment and levels are left out. Its PAW file is pslibrary's, regenerated with an added f projector that was set by agreement with VASP.", "Pr's filled 4f level can really lie above the anions' bands, and narrow the gap greatly.", "The gap in r²SCAN is usually too narrow, unless a real 4f level lies inside it."], "values": {"bulk_modulus_GPa": 145, "shear_modulus_GPa": 74.6, "young_modulus_GPa": 191, "poisson_ratio": 0.28, "elastically_stable": true, "elastic_constants_GPa": {"C11": 233, "C12": 90.8, "C13": 106, "C33": 238, "C44": 80.0, "C66": 81.0}, "density_g_per_cm3": 5.95, "hydrostatic_bulk_modulus_GPa": 145, "bulk_modulus_bounds_GPa": [145, 145], "shear_modulus_bounds_GPa": [74.2, 75.0], "universal_anisotropy_index": 0.05, "bulk_over_shear_modulus": 1.95, "young_moduli_along_x_y_z_GPa": [176, 176, 169], "linear_compressibilities_along_x_y_z_per_TPa": [2.42, 2.42, 2.06], "longitudinal_sound_speed_km_per_s": 6.41, "transverse_sound_speed_km_per_s": 3.54, "mean_sound_speed_km_per_s": 3.94, "debye_temperature_K": 482, "minimum_lattice_thermal_conductivity_W_per_m_K": 1.3}, "structure": {"cell": {"a": 5.812, "c": 20.51}, "sites": [["Ba", "4f", 0.2408, 0.2408, 0], ["Pr", "8j", 0.2278, 0.2278, 0.1836], ["Sc", "8j", 0.2436, 0.2436, 0.3996], ["O", "4e", 0, 0, 0.0939], ["O", "4e", 0, 0, 0.3736], ["O", "4g", 0.283, 0.717, 0], ["O", "8h", 0, 0.5, 0.1116], ["O", "8j", 0.3087, 0.3087, 0.2918]], "relaxed_in": "r²SCAN", "starting_structure": "a calculated one from the Materials Project"}, "ground_state": {"method": "r²SCAN", "program": "our DFT code", "energy_above_hull_meV_per_atom": 0, "magnetic_order_without_4f_moments": "none"}, "run_times": {"this_property": ["Our DFT code, r²SCAN relaxation in a fixed cell for the elastic constants, 5 runs (48 atoms, 32 k-points): from 24 s (3 steps) to 49 s (5 steps) on 16 vCPUs (AMD EPYC), summing to 3.4 min."]}}